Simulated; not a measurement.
{"formula": "TiPtCuGa", "space_group": "F-43m", "property": "optical response and colour of a metal", "method": {"name": "r²SCAN", "program": "dft", "known_error": "In our tests on 21 metals, its reflectance near 633 nm missed the measured one by 4 percentage points in the median, but by 19 to 28 in copper, TiN and AuAl₂, and in an earlier test by 38 in VN."}, "notes": ["The spectrum is that of independent particles, without local fields or spin–orbit coupling. The free electrons' damping isn't calculated, but taken as 0.1 eV. The transitions between bands are smeared by 0.1 eV, and their lifetimes, which would smooth peaks and dips, are left out.", "A reflectance is a flat surface's at normal incidence, and the colour is that of its mirror reflection in daylight. They and ε are means over polarisations. The film is free-standing and has that mean ε, and the sunlight is AM1.5G. The sphere is far smaller than the wavelength, and a value for a range is a mean over photon energy. The dip is the lowest clear local minimum from 390 to 750 nm, and its place is only rough.", "r²SCAN puts the filled d bands of Cu too high, so any transitions from them begin too low, in a true metal by some tenths of an eV.", "The lowest plasmon is taken as the first energy at which ε₁ rises through zero with an ε₂ under 2, or under 5 if that zero is sharp. The strongest peak of energy loss can lie far higher. Over 8 eV ε₁ often grazes zero, so the plasmon can be many eV wide, and another zero could have counted. Its energy hasn't been tested against measurement."], "structure": {"cell": {"a": 6.113}, "sites": [["Ti", "4a", 0, 0, 0], ["Pt", "4c", 0.25, 0.25, 0.25], ["Cu", "4d", 0.75, 0.75, 0.75], ["Ga", "4b", 0.5, 0.5, 0.5]], "relaxed_in": "r²SCAN", "starting_structure": "a calculated one from the Open Quantum Materials Database"}, "values": {"unscreened_plasma_energy_of_free_electrons_eV": 1.92, "lowest_plasmon_eV": 14.88, "interband_onset_eV": 0.89, "reflectance_percent": {"450 nm": 43, "550 nm": 46, "633 nm": 49, "650 nm": 50}, "permittivity_at_633_nm": {"ε1": 5.7, "ε2": 19}, "dip_in_reflectance": {"wavelength_nm": 450, "reflectance_percent": 43}, "interband_ε2": {"0.5 eV": 0.04, "0.75 eV": 0.08, "1 eV": 6.4, "1.25 eV": 48, "1.5 eV": 43, "2 eV": 19, "3 eV": 21, "5 eV": 12}, "colour_CIELAB": {"L*": 74, "a*": 3, "b*": 2, "C*": 4}, "sunlight_absorbed_by_an_opaque_piece_percent": 47, "daylight_through_a_10_nm_film_percent": 26, "absorption_of_a_small_sphere_in_water_um2_per_um3": {"400 to 700 nm": 11, "700 to 1350 nm": 2.8}, "mean_interband_ε2_from_800_to_2500_nm": 21}, "ground_state": {"method": "r²SCAN", "program": "dft", "energy_above_hull_meV_per_atom": 48, "magnetic_order": "none"}, "notes_on_the_results": {"notes": ["The mean ε₁ first rises through zero at 0.33 eV, but with an ε₂ of 9.1 that is too damped to count as a plasmon. The lowest zero that is sharp, or has little loss, is the plasmon at 14.88 eV.", "Up to 8 eV, the mean ε₂ of the transitions between bands has local peaks of 64 at 1.4 eV, 22 at 3.0 eV and 19 at 4.4 eV. It first reaches 1 at 0.89 eV. A clear window, in which it stays under 1 just above the plasmon, is looked for only where the plasmon lies under 5 eV.", "Between 0.5 and 5 eV, a small sphere of it in water absorbs with its most prominent peak at 3.24 eV, where its cross-section for each volume is 19 μm² per μm³ and ε is 2.8 + 15i. By 5 eV that cross-section has risen further, to 42. The sphere's plasmon needs ε₁ near −3.5 and a small ε₂."]}, "run_times": {"this_property": ["r²SCAN single point with independent-particle optics (4 atoms, 1,024 k-points, 61 bands, k·p interpolation between the k-points): 23 s on 4 vCPUs (AMD EPYC)."]}}